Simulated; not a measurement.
{"formula": "Zn2TaN3", "space_group": "Cmc2_1", "property": "point defect", "of": {"defect": "Fe on Zn's site"}, "method": {"name": "HSE06 supercell at one k-point, with the atoms held where r²SCAN left them after a search in PBEsol, and corrected for its size", "program": "VASP 6.6.1, with our DFT code for the band gap and the permittivities, and pydefect 0.10.1 for the correction", "known_error": "Twelve levels of V to Ni in five semiconductors, none an oxide or halide, lay 0.2 eV too near the valence band on average and up to 0.75."}, "notes": ["Charges from +4 to −2 were calculated, in a supercell of 72 atoms whose images lie 9.8 Å apart. There, at one mean-value k-point, away from Γ, VASP relaxed 33 defect structures with PBEsol, and then, with r²SCAN, the best at each charge that the defect held. A relaxation stops, often at its first step in the second functional, once it is predicted to gain under 4 meV more in the first or 8 meV in the second, and that gain is counted. One that runs out of steps may have up to 50 meV left. The size correction (after Kumagai and Oba) uses a static permittivity of 11.3 to 12.6 by axis.", "Where Fe has a partly filled d or f shell, its levels are less sure, since its structures and spins are r²SCAN's, and a hybrid too can misplace such a shell.", "An electron that might trap itself beside it wasn't sought. Only the nearest neighbours are listed, so longer bonds may be left out.", "The remaining notes are on the crystal's structure and ground state.", "The gap in r²SCAN is typically 20 to 30% too narrow, by our tests."], "caution": "Some of these results are doubtful; see the notes after them.", "values": {"host_band_gap_eV": 3.5, "stable_charges": [1, 0, -1], "transition_levels": [{"charges": "+1/0", "above_valence_band_eV": 1.81, "below_conduction_band_eV": 1.68}, {"charges": "0/-1", "above_valence_band_eV": 3.29, "below_conduction_band_eV": 0.2}]}, "structure": {"cell": {"a": 9.798, "b": 5.733, "c": 5.376}, "sites": [["Zn", "8b", 0.1721, 0.1616, 0], ["Ta", "4a", 0, 0.3298, 0.4902], ["N", "4a", 0, 0.3462, 0.8588], ["N", "8b", 0.1596, 0.1699, 0.3776]], "relaxed_in": "r²SCAN", "starting_structure": "a calculated one from the Materials Project"}, "ground_state": {"method": "r²SCAN", "program": "our DFT code", "energy_above_hull_meV_per_atom": 0, "magnetic_order": "none"}, "notes_on_the_results": {"notes": ["VASP then ran HSE06 on six of the defect's structures and on the perfect cell, with the atoms held. Those are the states that were stable in r²SCAN or might become so, and the hybrid hasn't tested any other charge. The valence-band top is the perfect cell's highest level, moved by r²SCAN's step from its k-point to the true top, and the gap of 3.5 eV is HSE06's by our DFT code. These values leave out spin–orbit coupling, which narrows the ground state's gap by 0.04 eV.", "As the Fermi level rises through the gap, the defect's charge goes from +1 to 0, then −1. (+1/0) lies 1.81 eV above the valence-band top and 1.68 eV below the conduction-band bottom. (0/−1) lies 3.29 eV above the valence-band top and 0.20 eV below the conduction-band bottom.", "Counting from the valence-band top, the study from r²SCAN's energies, in the same gap, has (+2/+1) at 0.09 eV; (+1/0) at 2.04 eV; (0/−1) at 3.05 eV.", "At a charge of 0, with four unpaired electrons and 94% of the atoms' spin on one Fe, it has 4 N at 1.99 to 2.10 Å, where Zn had 4 N at 2.01 to 2.13 Å. At a charge of −1, with three unpaired electrons and 91% of the atoms' spin on one Fe, it has 4 N at 1.95 to 2.26 Å, where Zn had 4 N at 2.01 to 2.13 Å, and lies 0.4 Å off the site. At a charge of +1, with five unpaired electrons and 86% of the atoms' spin on one Fe, it has 4 N at 1.95 to 2.03 Å, where Zn had 4 N at 2.01 to 2.13 Å.", "HSE06 often makes so wide a gap too narrow, by a few tenths of an eV or, in the widest, by over 2 eV, so levels may lie further from one edge or both than is given, and one just inside the true gap may be missed."]}, "run_times": {"this_property": ["Our DFT code, r²SCAN single point (12 atoms, 72 k-points): 10 s on 4 vCPUs (AMD EPYC).", "Our DFT code, HSE06 single point with band energies (12 atoms, 64 k-points, bands at 2 k-points): 38 s on 16 vCPUs (AMD EPYC).", "Our DFT code, r²SCAN single point with band energies (12 atoms, 126 k-points, bands at 4 k-points): 13 s on 4 vCPUs (AMD EPYC).", "Our DFT code, r²SCAN DFPT Γ-point phonons, permittivity and Born charges with their ground state (12 atoms, 90 k-points, further k-points of its own for the field's response): 39 s on 16 vCPUs (Intel Xeon).", "pydefect, finite-size charge corrections, 41 runs: 2 to 3 s each on 4 vCPUs, summing to 95 s.", "Its runs, timed or not, include those on the perfect crystal, and the semilocal search for the defect's structures."]}}